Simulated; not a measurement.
{"fragment": "Al(C2H5)3", "formula": "AlC6H15", "covered_by": "Al*, 24 in the cell, or 17.5 a nm²", "face": "γ-TiAl(110)", "about": "Part of a network of reactions for the thermal atomic layer deposition of TiAl on itself. The slab was cut from the crystal at rev-vdW-DF2's lattice (a = 2.808, c = 4.064 Å), and is 8.4 Å thick, with its lowest 57% of atoms held and Al outermost. Its indices are those of the usual four-atom cell, whose a is √2 times that one. In rev-vdW-DF2 it had the lowest surface energy, by only 1 to 3%, of 8 endings of 5 low-index faces that aren't polar, each in its smallest cell, at chemical potentials midway between those of the film's equilibria with its two neighbouring solids. In rev-vdW-DF2's tests of this slab with Cl, CO and an adatom, a finer k-mesh than the energies' moved an energy of adsorption by up to 0.02 eV (1.3%), a wider cell (where the site was the same) by 0.02 eV (1.4%), and more held layers by 0.09 eV (6.0%), where the percentages are of those energies' mean size. The film is taken to be this form of the crystal, though it may grow in another, or be amorphous. The clean slab has no moment in rev-vdW-DF2, but r²SCAN+rVV10 has a magnetic state that is 5 meV an atom lower, which isn't used.", "method": "Plane-wave PAW DFT in our DFT code. rev-vdW-DF2 made the structures and vibrations, from starts that learned potentials proposed, and r²SCAN+rVV10, optB88-vdW and RPBE are single points on those structures. optB88-vdW is close kin to rev-vdW-DF2, so their agreement shows little. RPBE has no dispersion, so it binds large fragments too weakly, to the slab and to each other. A star marks what is adsorbed. Energies are electronic, with no zero-point energy unless they say so. PET-MAD ran with D3 dispersion. The slab is Al48Ti36, with its lowest 48 atoms held, in a cell of 1.37 nm² by 30 Å, with a dipole correction. Its k-mesh is 2×2 shifted for structures and 3×3 for energies, which are extrapolated from a Gaussian smearing of 0.2 eV. Each energy had a search for lower electronic states. rev-vdW-DF2's also tested for a magnet, and the other methods have spin only where it found one. In a bond or a structure the slab's atoms are marked (s) and the layer's (l), and z is from the slab's highest atom under the layer alone. Atoms count as bonded within 1.22 times the sum of their covalent radii plus 0.1 Å, and hollows of different stacking aren't told apart. Wavenumbers are with the slab held still, so by the reduced mass the stretch of a bond to one of its atoms is too low, by up to about half where that atom is much the lighter. The layer is held still too, so the stretch of a heavy atom's bond to one of its light atoms can be several times too low. The layer serves as the surface. Its atoms stay near their places in the lowest arrangement found in which all touch the slab, and none of the slab's moves by over about 1.8 Å. Each energy is taken against that layer alone. Whatever the equation names is added to the whole layer. Whether such a layer would form, or last at a process's temperature, isn't tested here.", "the_layer_alone_in_rev-vdW-DF2": {"copies_by_their_bonds": {"Al to 4 Al and 1 Ti": 12, "Al to 1 Al": 12}, "contacts_of_bonding_length_between_copies": {"Al–Al": 72}}, "known_errors": ["Against 9 binding energies of H, O and small molecules on Ru, Rh and Ir, derived from measurements, the mean absolute error was 0.33 eV (29% of the mean size) in rev-vdW-DF2, 0.49 (43%) in r²SCAN+rVV10, 0.33 (29%) in optB88-vdW and 0.29 (25%) in RPBE. In rev-vdW-DF2, all of them were too strong. RPBE's error is mostly that of NH₃ and two alkanes, which it binds too weakly or not at all. In rev-vdW-DF2, 7 differences between them of over 0.2 eV (0.61 on average) were 25% off, and 100% had the right sign. So rev-vdW-DF2 missed our pass mark (0.2 eV and 25%, with differences under 50% off and 85% right in sign). Trends between faces are barely tested. No measured case had a halogen, a precursor or a large ligand, or was on Mo or a compound.", "In all 26 whole reactions that were checked against tabulated enthalpies (of metal halides, carbonyls and RuO₄), all four methods put the way from the gaseous precursor to the film too far uphill, by a mean 1.6 to 1.9 eV a molecule (47% to 57% of the mean size). Their spread doesn't show this error, and how it's shared among the steps is unknown.", "That check is of clean faces. Among spectators only two values were checked, water's binding among O on Ru and CO's barrier to burning among O on Rh (with 0.44 of a layer, against the measured 0.5), and the mean absolute error was 0.18 eV (20% of the mean size) in rev-vdW-DF2, 0.33 (37%) in r²SCAN+rVV10, 0.18 (21%) in optB88-vdW and 0.27 (30%) in RPBE. These are too few for a pass.", "A lower arrangement may exist. A fragment that is no step's reactant has seldom had such a start.", "Of 161 random states and tops on covered faces, a search twice as long from another seed found one lower by over 0.1 eV for 29 (18%), by 1.12 eV at most, and only a higher one for 25. It found one for 1 of the 2 that had none.", "In 14 random cases with no spin in the narrower cells, VASP's r²SCAN+rVV10 gave the saddles' heights over their two ends within 0.008 eV of this program's on average (1.0% of their mean size), and 0.04 eV at worst."], "search": "The learned potential PET-MAD relaxed 112 starts, and then 96 changes to the lowest. The starts brought the free molecule down onto the layer, and as that could bond its centre to the surface, 72 more were docked. Another learned potential relaxed the lowest again, with more starts. DFT relaxed 5 of the proposed structures.", "reaction": "Al(C2H5)3(g) → Al(C2H5)3*", "its_energy_eV": {"covered": {"rev-vdW-DF2": -1.09, "r²SCAN+rVV10": -1.19, "optB88-vdW": -1.17, "RPBE": 0.09, "range": "1.28 eV, 145% of their mean size (0.10 eV without RPBE)", "signs": "differ, but only by RPBE's"}, "clean": {"rev-vdW-DF2": -1.15, "r²SCAN+rVV10": -1.34, "optB88-vdW": -1.14, "RPBE": 0.12}}, "rise_from_the_clean_face_eV": {"rev-vdW-DF2": 0.05, "r²SCAN+rVV10": 0.14, "optB88-vdW": -0.03, "RPBE": -0.04, "range": "0.18 eV, of values near zero (0.17 eV without RPBE)", "signs": "differ, but only by RPBE's"}, "in_rev-vdW-DF2": {"bonded": "Al to 2 Al; C to 1 Al", "bonded_on_the_clean_face": "Al to 2 Al and 1 Ti; C to 1 Al (×2)", "bonds_to_the_slab_Å": {"Al1–Al(l)": [2.62, 2.87], "C16–Al(l)": [2.14]}, "own_bonds_Å": {"Al1–C2": 1.99, "C2–C5": 1.54, "Al1–C9": 1.99, "C9–C12": 1.54, "Al1–C16": 2.33, "C16–C19": 1.54}, "bader_charge_e": -0.31, "bader_charges_e": {"Al1": 2.01, "C2": -0.65, "C5": 0.03, "C9": -0.65, "C12": 0.03, "C16": -0.8, "C19": 0.02}, "work_function_eV": {"the_layer_alone": 4.44, "with_it": 4.2}, "wavenumbers_cm-1": "45 51 61 65 70 83 95 111 119 142 153 185 190 214 226 235 260 304 370 512 545 553 621 628 871 886 906 926 933 950 974 978 985 1160 1164 1176 1187 1210 1215 1356 1361 1363 1384 1391 1400 1427 1432 1438 1440 1445 1452 2826 2877 2882 2892 2908 2909 2914 2916 2928 2956 2958 2968 2977 2983 3015", "structure_Å": "Al1 0.00 0.00 5.22; C2 1.71 0.51 6.10; H3 2.55 0.05 5.55; H4 1.72 0.05 7.10; C5 1.95 2.03 6.23; H6 1.95 2.52 5.25; H7 1.16 2.51 6.83; H8 2.91 2.26 6.71; C9 -1.75 0.27 6.11; H10 -1.74 -0.28 7.07; H11 -2.56 -0.19 5.51; C12 -2.07 1.75 6.37; H13 -1.32 2.22 7.02; H14 -3.05 1.89 6.85; H15 -2.09 2.33 5.43; C16 0.14 -2.32 5.14; H17 0.98 -3.00 4.92; H18 0.58 -1.78 6.00; C19 -1.08 -3.11 5.65; H20 -1.93 -2.45 5.88; H21 -0.83 -3.67 6.57; H22 -1.44 -3.84 4.91; Al(l) -0.02 1.02 2.80; Al(l) 0.00 -1.88 3.05"}, "doubts": ["Some of these results are doubtful; see the notes after them."], "notes_on_the_results": {"doubts": ["In rev-vdW-DF2 2 of 5 starts of Al(C2H5)3* on the clean face didn't stay as they were. The lowest of those became Al(C2H5)* + 2 C2H5*, 0.29 eV below the given state, which may be short-lived.", "On PET-MAD 59 of 112 starts of Al(C2H5)3* on the clean face broke up, so it may split as it lands. Its state is only the lowest that stayed whole."]}, "run_times": ["a search for a fragment's layers with the learned potential PET-MAD (114 atoms): 3,559 s on 16 vCPUs (AMD EPYC).", "anneals by molecular dynamics, and relaxations with a learned potential, and not DFT (108 atoms): 106 s on one shared H100.", "relaxations with a learned potential, and not DFT, 2 runs (108 to 130 atoms): 1 to 46 s each on one shared H100.", "rev-vdW-DF2 relaxation of a slab in our DFT code, 7 runs (108 to 130 atoms): 40 to 1,152 s each on 16 vCPUs (AMD EPYC, Intel Xeon).", "rev-vdW-DF2 single point on a slab in our DFT code, with a search for lower electronic states, 4 runs (108 to 130 atoms): 25 to 979 s each on 16 vCPUs (AMD EPYC, Intel Xeon).", "a search for a fragment's poses with the learned potential PET-MAD (130 atoms): 3,342 s on 16 vCPUs (Intel Xeon).", "r²SCAN+rVV10 single point on a slab in our DFT code, with a search for lower electronic states, 2 runs (108 to 130 atoms): 318 to 521 s each on 16 vCPUs (Intel Xeon).", "optB88-vdW single point on a slab in our DFT code, with a search for lower electronic states, 2 runs (108 to 130 atoms): 72 to 95 s each on 16 vCPUs (AMD EPYC, Intel Xeon).", "RPBE single point on a slab in our DFT code, with a search for lower electronic states, 2 runs (108 to 130 atoms): 35 to 61 s each on 16 vCPUs (AMD EPYC, Intel Xeon).", "rev-vdW-DF2 force constants of an adsorbate by finite differences in our DFT code, 4 runs (130 atoms): 573 to 1,680 s each on 16 vCPUs (AMD EPYC, Intel Xeon)."]}